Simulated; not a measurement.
{"formula": "LaAg7Ga5", "space_group": "Imm2", "property": "optical response and colour of a metal", "method": {"name": "r²SCAN", "program": "dft", "known_error": "In our tests on 21 metals, its reflectance near 633 nm missed the measured one by 4 percentage points in the median, but by 19 to 28 in copper, TiN and AuAl₂, and in an earlier test by 38 in VN."}, "notes": ["The spectrum is that of independent particles, without local fields or spin–orbit coupling. The free electrons' damping isn't calculated, but taken as 0.1 eV. The transitions between bands are smeared by 0.1 eV, and their lifetimes, which would smooth peaks and dips, are left out.", "A reflectance is a flat surface's at normal incidence, and the colour is that of its mirror reflection in daylight. They and ε are means over polarisations. The film is free-standing and has that mean ε, and the sunlight is AM1.5G. The sphere is far smaller than the wavelength, and a value for a range is a mean over photon energy.", "r²SCAN puts the filled d bands of Ag too high, so any transitions from them begin too low, in a true metal by some tenths of an eV. r²SCAN misplaces the f levels of La, so the transitions from or to them are unreliable.", "The lowest plasmon is taken as the first energy at which ε₁ rises through zero with an ε₂ under 2, or under 5 if that zero is sharp. The strongest peak of energy loss can lie far higher. Over 8 eV ε₁ often grazes zero, so the plasmon can be many eV wide, and another zero could have counted. Its energy hasn't been tested against measurement."], "structure": {"cell": {"a": 5.3, "b": 9.469, "c": 9.357}, "sites": [["La", "2a", 0, 0, 0], ["Ag", "2a", 0, 0, 0.3434], ["Ag", "2a", 0, 0, 0.644], ["Ag", "2b", 0, 0.5, 0.2772], ["Ag", "4d", 0, 0.283, 0.4992], ["Ag", "4d", 0, 0.3515, 0.9936], ["Ga", "2b", 0, 0.5, 0.7171], ["Ga", "8e", 0.2485, 0.2535, 0.2478]], "relaxed_in": "r²SCAN", "starting_structure": "a calculated one from the Alexandria database"}, "values": {"unscreened_plasma_energy_of_free_electrons_eV": 4.02, "least_unscreened_plasma_energy_over_polarisations_eV": 3.8, "polarisation_of_plasmon_and_onset": "along a", "lowest_plasmon_eV": 10.98, "interband_onset_eV": null, "reflectance_percent": {"450 nm": 66, "550 nm": 69, "633 nm": 73, "650 nm": 73}, "permittivity_at_633_nm": {"ε1": -18, "ε2": 22}, "interband_ε2": {"0.5 eV": 121, "0.75 eV": 90, "1 eV": 66, "1.25 eV": 47, "1.5 eV": 37, "2 eV": 21, "3 eV": 9.8, "5 eV": 5.1}, "plasmonic_quality_−ε1/ε2_at_633_nm": 0.82, "colour_CIELAB": {"L*": 87, "a*": 1, "b*": 3, "C*": 4}, "sunlight_absorbed_by_an_opaque_piece_percent": 28, "daylight_through_a_10_nm_film_percent": 22, "width_of_hyperbolic_range_eV": 0.0, "absorption_of_a_small_sphere_in_water_um2_per_um3": {"400 to 700 nm": 15, "700 to 1350 nm": 3.0}, "mean_interband_ε2_from_800_to_2500_nm": 69}, "ground_state": {"method": "r²SCAN", "program": "dft", "energy_above_hull_meV_per_atom": 66, "magnetic_order": "none"}, "notes_on_the_results": {"notes": ["The free electrons' plasma energy is 4.02 eV (4.4 along a, 3.8 along b and 3.8 along c). The plasmon is given for light polarised along a, where the crystal conducts best. With the transitions between bands, the lowest plasmon lies at 10.98 eV, where that polarisation's ε₁ rises through zero and ε₂, with the free electrons' part, is 1.3.", "For light polarised along a, the ε₂ of the transitions between bands is already over 1 at 0.3 eV, the lowest energy that is looked at, so no onset is given. A clear window, in which it stays under 1 just above the plasmon, is looked for only where the plasmon lies under 5 eV.", "At 633 nm, depending on the polarisation, it reflects 76% along a, 76% along b and 67% along c, a contrast of 9 points.", "The absorption of a small sphere of it in water has no strong, clear peak between 0.5 and 5 eV, but rises to 104 μm² per μm³ by 5 eV. The sphere's plasmon needs ε₁ near −3.5 and a small ε₂."]}, "run_times": {"this_property": ["r²SCAN single point with independent-particle optics (13 atoms, 256 k-points, 128-point k-mesh for the optics, 187 bands, k·p interpolation between the k-points): 5.2 min on 4 vCPUs (Intel Xeon)."]}}